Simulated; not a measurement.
{"formula": "In2ZrF6", "space_group": "P-3m1", "property": "refractive index and optical absorption", "method": {"name": "r²SCAN by independent particles, moved to HSE06's gap, without excitons, local fields, phonons or spin–orbit coupling", "program": "dft", "known_error": "In our tests on 54 crystals with direct gaps over 1.2 eV, it missed the refractive index measured below the gap by 3% on average, while Abbe numbers were about a quarter too high, and absorption near the edge was often only half the measured."}, "notes": ["Local fields would lower the index and the absorption most for light polarised perpendicular to its layers. In our tests on four layered semiconductors, that index less the one within the layers was 0.2 to 0.6 too high, so a large birefringence may be half the real one, and a small one many times too small or of the wrong sign.", "The onsets share the error of HSE06's gap. In our tests on 31 oxides and halides of Zn, Cd, Ga, In, Ge, Sn or Sb, HSE06's gap was nearly always narrower than the measured one, by 0.55 eV on average.", "The remaining notes are on the crystal's structure and ground state.", "The gap of a halide in r²SCAN is typically 25 to 35% too narrow, by our tests."], "caution": "Some of these results are doubtful; see the notes after them.", "structure": {"cell": {"a": 5.794, "c": 6.579}, "sites": [["In", "2d", "1/3", "2/3", 0.5861], ["Zr", "1a", 0, 0, 0], ["F", "6i", 0.1629, 0.8371, 0.8209]], "relaxed_in": "r²SCAN", "starting_structure": "a calculated one from the Open Quantum Materials Database"}, "values": {"refractive_index_at_long_wavelengths": 1.9, "electronic_permittivity": 3.61, "refractive_index_at_589_nm": 2.11, "refractive_index_at_589_nm_by_polarisation": {"across c": 2.29, "along c": 1.69}, "birefringence_at_long_wavelengths": 0.362, "birefringence_at_589_nm": 0.6, "abbe_number": null, "onset_of_direct_absorption_at_1_per_μm_eV": 2.76, "onset_above_band_gap_eV": 1.09, "onset_of_direct_absorption_at_10_per_μm_eV": 2.91, "direct_absorption_at_589_nm_per_μm": 0, "efficiency_of_an_ideal_solar_cell_0.5_μm_thick_by_direct_absorption_percent": 4.1}, "ground_state": {"method": "r²SCAN", "program": "dft", "energy_above_hull_meV_per_atom": 31, "magnetic_order": "none"}, "notes_on_the_results": {"notes": ["Every transition is moved up by 0.38 eV, which makes the least direct gap 2.76 eV, as in HSE06. The band gap in HSE06 is 1.67 eV, and without phonons nothing is absorbed between the two.", "The transition across r²SCAN's least direct gap, at Γ, is allowed: its Kane energy 2|p|²/m is 7.63 eV, as a mean over polarisations (11 across c and 0.00 along c). That is summed over the 2 transitions within about 0.03 eV of the lowest.", "Some polarisation reaches 1 per μm at 2.76 eV, and at 3.97 eV all of them do, a spread of 1.21 eV. By axis, it is first reached at 2.76 eV across c and 3.97 eV along c.", "Up to 10 eV, the mean ε₂, smoothed by 0.1 eV, has peaks of 6.5 at 3.9 eV, 3.3 at 7.0 eV and 3.7 at 8.9 eV.", "The mean index rises by 0.2678 from 656 to 486 nm, for an Abbe number of 4.1, which doesn't count, since with phonons the crystal would absorb some of that light across its indirect gap.", "Sunlight (AM1.5G) offers 23.5 mA/cm² above the band gap of 1.67 eV, of which a film 500 nm thick on a mirror, with no reflection at its front, absorbs 3.4 by direct transitions. With only the radiative loss of a perfect absorber with that gap, a film's efficiency would be 4.1%. With so indirect a gap a real film also absorbs with a phonon's help, as silicon does, and could be far more efficient.", "The remaining notes are on the crystal's structure and ground state.", "The crystal's relaxation moved far from the starting structure."]}, "run_times": {"this_property": ["HSE06 single point with band energies (9 atoms, 100 k-points, bands at 2 k-points): 17 s on 16 vCPUs (AMD EPYC).", "r²SCAN single point with independent-particle optics (9 atoms, 5×5×5 k-mesh, 82 bands, k·p interpolation between the k-points): 22 s on 4 vCPUs (Intel Xeon).", "r²SCAN single point with independent-particle optics (9 atoms, 5×5×5 k-mesh, 1 k-point for the optics, 21 empty bands): 10 s on 4 vCPUs (Intel Xeon).", "Together these used 6.7 vCPU-minutes."]}}